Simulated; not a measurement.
{"material": "amorphous Sn₇₅Zn₁₄In₁₁ oxide", "family": "amorphous oxide semiconductors", "design": {"base": "Sn", "second": "Zn", "second_percent": 14, "third": "In", "third_percent": 11, "fourth": null, "fourth_percent": 0}, "nominal_atomic_percent": {"In": 3.92, "O": 64.35, "Sn": 26.74, "Zn": 4.99}, "method": "One cell of this glass, which learned potentials quenched from the melt and DFT then relaxed. One cell's values scatter about the glass's. Springs kept the hot anions from pairing. So fast a quench leaves more disorder than a real glass has, and the composition may really crystallise or unmix. VASP then calculated the cells in r²SCAN+rVV10 at one k-point, without spin. A cell counts as relaxed if no force is over 0.15 eV/Å. A learned potential proposes how the ions follow a strain or a field, and directions in which it slides are pinned. That can leave one cell's modulus a fifth too high. The moduli are Voigt's averages, an upper bound. Neighbours are counted within 1.32 times the cation's usual distance to its three nearest anions, and their means are over the cations. The mean bond length averages each kind of bond's median. The formation energy is from the elements' crystals and molecules, whose runs had their own cutoff and k-meshes, with no correction. The electrons' responses are plain r²SCAN's. ε∞ is from our DFT code, by perturbation theory on a 3×3×3 mesh, with the cells as VASP had relaxed them. The ions' part of κ is VASP's, with Born charges from a finite field at one k-point. The spectrum is VASP's, of independent electrons on a 3×3×3 mesh, with the empty bands raised by HSE06's shift. Tauc's line is fitted where α is 30,000 to 200,000 per cm, and no gap is given where it ends well below the cells' lowest transitions. The index is at 633 nm, from our DFT code's ε∞, with that spectrum's dispersion.", "check_against_measurements": {"summary": "Against measurements on dense films and bulk glasses of oxides and oxynitrides, this method's mean error, and its root-mean-square error in a change, were: density 1% low and 5% (45 cases); Young's modulus 18% low and 21% (29 cases); index 1% high and 3% (34 cases); dielectric constant κ 3% low and 37% (76 cases); Tauc gap 13% low and 23% (31 cases, and 1 with no value). Over amorphous materials of all sorts, they were 1% high and 2% for 50 bond lengths, and 1% high and 13% for 53 coordination numbers. No formation energy or thermal conductivity was compared. Those cases had ε∞ from VASP's finite field at one k-point, so the index and κ with our DFT code's ε∞ haven't been compared with measurements.", "properties": {"density": {"bar": "met", "least_change_taken_as_resolved": "12%"}, "Young's modulus": {"bar": "missed, with an error in a change of 21% (23% among films), against a bar of 11% and 64% for predicting no change", "least_change_taken_as_resolved": "26%"}, "refractive index": {"bar": "missed, with an error in a change of 4.1% among films, against a bar of 3.5% and 19% for predicting no change", "least_change_taken_as_resolved": "7%"}, "dielectric constant κ": {"bar": "missed, with an error in a change of 37% (45% among films), against a bar of 15% and 90% for predicting no change", "least_change_taken_as_resolved": "57%"}, "mean bond length": {"bar": "missed, with an error in a change of 2.7% among films, against a bar of 2% and 22% for predicting no change", "least_change_taken_as_resolved": "4%"}, "mean coordination number": {"bar": "missed, with an error in a change of 13% (15% among films), against a bar of 10% and 69% for predicting no change", "least_change_taken_as_resolved": "17%"}}}, "atoms_in_the_cell": {"In": 4, "O": 65, "Sn": 27, "Zn": 5}, "density_g_per_cm3": 6.7, "youngs_modulus_gpa": 143.532, "mean_coordination": 5.639, "mean_bond_length_angstrom": 2.071, "formation_energy_ev_per_atom": -1.759, "static_dielectric_constant": 15.19, "refractive_index": 2.179, "bulk_modulus_gpa": 134.264, "shear_modulus_gpa": 54.293, "electronic_dielectric_constant": 4.469, "hse06_gap_between_levels_at_gamma_ev": 2.129, "failures": [], "structure_from_the_learned_potential": {"cubic_cell_side_angstrom": 10.791, "positions_angstrom": {"In": [[1.647, 4.048, 6.732], [8.715, 9.813, 2.784], [7.395, 6.656, 8.443], [3.753, 0.652, 1.07]], "O": [[4.968, 8.43, 8.528], [3.889, 2.494, 2.027], [0.131, 7.66, 9.831], [0.065, 0.033, 9.552], [3.357, 5.192, 7.016], [5.689, 5.877, 0.577], [7.965, 8.415, 9.61], [8.586, 0.216, 0.664], [3.876, 1.561, 9.904], [5.168, 6.26, 5.41], [5.895, 0.301, 1.146], [10.719, 8.87, 1.676], [8.724, 1.683, 5.553], [1.353, 3.539, 2.058], [4.857, 3.355, 7.935], [10.465, 8.472, 7.32], [8.744, 5.147, 7.727], [7.04, 10.4, 5.823], [3.105, 10.13, 2.587], [2.267, 2.073, 7.372], [0.096, 6.145, 5.902], [0.739, 8.787, 4.403], [0.758, 4.99, 8.452], [2.853, 6.988, 8.795], [8.69, 5.38, 2.334], [8.283, 5.71, 10.196], [1.936, 4.869, 4.688], [1.158, 0.766, 1.412], [2.18, 7.647, 6.3], [5.575, 5.86, 7.954], [1.778, 2.103, 4.529], [2.743, 10.119, 10.522], [3.183, 7.639, 3.653], [8.699, 10.39, 7.912], [3.971, 3.217, 5.168], [6.627, 3.399, 5.176], [4.785, 8.789, 5.987], [7.176, 2.004, 7.599], [6.566, 3.389, 2.288], [5.072, 8.44, 0.566], [0.118, 5.123, 0.311], [9.43, 2.563, 9.34], [2.717, 7.332, 0.84], [10.454, 3.177, 6.584], [6.312, 2.742, 10.616], [10.31, 0.278, 3.52], [7.601, 0.854, 3.2], [4.006, 5.045, 2.54], [4.872, 0.723, 4.515], [9.367, 2.721, 1.31], [2.597, 10.455, 5.234], [3.564, 4.431, 10.6], [7.773, 8.414, 1.439], [4.731, 0.651, 7.309], [6.403, 6.354, 2.965], [8.458, 8.53, 4.39], [5.629, 8.613, 3.369], [1.174, 2.297, 10.017], [7.867, 5.728, 5.109], [9.904, 3.669, 4.097], [2.232, 9.914, 7.975], [0.553, 6.238, 2.694], [7.229, 8.033, 6.826], [0.019, 0.451, 6.386], [6.293, 10.644, 9.248]], "Sn": [[10.592, 1.801, 4.83], [1.109, 10.089, 2.762], [10.437, 1.359, 0.227], [5.975, 9.788, 7.385], [9.818, 4.573, 9.377], [2.834, 3.574, 3.443], [7.371, 1.782, 1.396], [6.797, 1.388, 4.992], [9.442, 4.831, 5.834], [9.803, 9.195, 9.116], [10.363, 4.369, 2.242], [7.529, 6.424, 1.172], [1.444, 6.821, 4.484], [6.76, 7.455, 4.757], [2.178, 0.791, 9.052], [5.028, 3.947, 1.063], [9.11, 1.538, 7.561], [6.753, 9.58, 0.107], [4.511, 7.021, 2.187], [5.239, 4.404, 6.283], [3.436, 1.391, 5.882], [5.637, 1.809, 8.883], [3.52, 8.398, 10.014], [0.711, 7.158, 0.898], [4.06, 7.17, 7.045], [4.127, 9.55, 4.227], [1.168, 9.537, 6.339]], "Zn": [[1.874, 3.779, 0.181], [4.027, 4.919, 8.897], [7.207, 4.586, 3.631], [8.768, 9.285, 6.179], [0.949, 6.889, 7.948]]}}, "structure_relaxed_by_dft": {"cubic_cell_side_angstrom": 10.763, "positions_angstrom": {"In": [[1.65, 4.018, 6.737], [8.711, 9.767, 2.784], [7.371, 6.634, 8.423], [3.748, 0.652, 1.065]], "O": [[4.967, 8.399, 8.517], [3.879, 2.485, 2.031], [0.115, 7.637, 9.808], [0.078, 0.027, 9.519], [3.341, 5.185, 6.985], [5.67, 5.854, 0.56], [7.934, 8.389, 9.58], [8.568, 0.211, 0.627], [3.872, 1.55, 9.875], [5.143, 6.255, 5.389], [5.885, 0.309, 1.146], [10.691, 8.853, 1.67], [8.695, 1.674, 5.534], [1.343, 3.52, 2.061], [4.817, 3.334, 7.898], [10.427, 8.46, 7.301], [8.728, 5.141, 7.711], [7.022, 10.368, 5.793], [3.106, 10.092, 2.568], [2.253, 2.048, 7.351], [0.056, 6.168, 5.874], [0.725, 8.769, 4.389], [0.757, 4.973, 8.433], [2.849, 6.96, 8.781], [8.666, 5.375, 2.332], [8.27, 5.697, 10.177], [1.901, 4.848, 4.687], [1.155, 0.765, 1.404], [2.165, 7.627, 6.288], [5.561, 5.834, 7.93], [1.773, 2.09, 4.514], [2.729, 10.083, 10.501], [3.173, 7.621, 3.655], [8.658, 10.371, 7.902], [3.967, 3.211, 5.149], [6.61, 3.381, 5.162], [4.749, 8.784, 5.987], [7.175, 2.041, 7.604], [6.548, 3.372, 2.292], [5.068, 8.418, 0.573], [0.116, 5.11, 0.312], [9.408, 2.551, 9.326], [2.707, 7.314, 0.843], [10.424, 3.165, 6.576], [6.303, 2.745, 10.587], [10.286, 0.283, 3.508], [7.6, 0.838, 3.171], [3.985, 5.038, 2.537], [4.861, 0.723, 4.484], [9.34, 2.716, 1.309], [2.582, 10.434, 5.209], [3.552, 4.413, 10.574], [7.774, 8.394, 1.428], [4.734, 0.652, 7.279], [6.381, 6.337, 2.953], [8.454, 8.482, 4.376], [5.632, 8.604, 3.368], [1.169, 2.297, 9.981], [7.822, 5.704, 5.117], [9.87, 3.663, 4.087], [2.245, 9.882, 7.948], [0.548, 6.224, 2.688], [7.208, 8.012, 6.806], [0.02, 0.452, 6.376], [6.268, 10.62, 9.226]], "Sn": [[10.562, 1.8, 4.816], [1.115, 10.068, 2.759], [10.41, 1.356, 0.219], [5.972, 9.758, 7.368], [9.793, 4.557, 9.357], [2.824, 3.569, 3.438], [7.365, 1.783, 1.382], [6.781, 1.376, 4.945], [9.413, 4.82, 5.82], [9.767, 9.176, 9.097], [10.334, 4.361, 2.239], [7.503, 6.411, 1.164], [1.43, 6.803, 4.477], [6.746, 7.437, 4.745], [2.173, 0.782, 9.032], [5.015, 3.935, 1.066], [9.089, 1.533, 7.541], [6.743, 9.565, 0.108], [4.492, 7.007, 2.187], [5.233, 4.398, 6.264], [3.436, 1.387, 5.865], [5.629, 1.813, 8.858], [3.521, 8.371, 9.992], [0.706, 7.14, 0.894], [4.044, 7.155, 7.026], [4.121, 9.53, 4.216], [1.164, 9.512, 6.322]], "Zn": [[1.865, 3.771, 0.188], [4.014, 4.909, 8.878], [7.199, 4.57, 3.623], [8.759, 9.247, 6.16], [0.944, 6.868, 7.927]]}}, "run_times": ["r²SCAN response to a field in our DFT code, 4 runs (101 atoms): 29 to 33 s each on one H100."]}